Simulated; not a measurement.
{"step": "Zr(N(CH3)2)3* → Zr(N(CH3)2)2* + N(CH3)2*", "face": "D0₂₃-ZrAl₃(110)", "about": "Part of a network of reactions for the thermal atomic layer deposition of ZrAl3 on itself. The slab was cut from the crystal at rev-vdW-DF2's lattice (a = 4.007, c = 17.296 Å), and is 8.6 Å thick, with its lowest 57% of atoms held and Al outermost. In rev-vdW-DF2 it had the lowest surface energy of 26 endings of 5 low-index faces that aren't polar, each in its smallest cell, at chemical potentials midway between those of the film's equilibria with its two neighbouring solids. In rev-vdW-DF2's tests of this slab with Cl, CO and an adatom, a finer k-mesh than the energies' moved an energy of adsorption by up to 0.03 eV (1.9%), a wider cell (where the site was the same) by 0.01 eV (0.7%), and more held layers by 0.05 eV (3.6%), where the percentages are of those energies' mean size. The film is taken to be this form of the crystal, though it may grow in another, or be amorphous.", "method": "Plane-wave PAW DFT in our DFT code. rev-vdW-DF2 made the structures and vibrations, from starts that learned potentials proposed, and r²SCAN+rVV10, optB88-vdW and RPBE are single points on those structures. optB88-vdW is close kin to rev-vdW-DF2, so their agreement shows little, and RPBE has no dispersion, so it binds large fragments too weakly. A star marks what is adsorbed. Each fragment is alone in its cell on a clean face, where a film that grows is crowded and rough. Energies are electronic, with no zero-point energy unless they say so. The slab is Al110Zr30, with its lowest 80 atoms held, in a cell of 2.45 nm² by 27.5 Å, with a dipole correction. Its k-mesh is 2×2 shifted for structures and 2×2 shifted for energies, which are extrapolated from a Gaussian smearing of 0.2 eV. Each energy had a search for lower electronic states. rev-vdW-DF2's also tested for a magnet, and the other methods have spin only where it found one. Wavenumbers are with the slab held still, so by the reduced mass the stretch of a bond to one of its atoms is too low, by up to about half where that atom is much the lighter. Reactants and products are each at their lowest found, and apart, from runs that aren't among those timed here. Atoms count as bonded within 1.22 times the sum of their covalent radii plus 0.1 Å, and hollows of different stacking aren't told apart.", "search": "The learned potential PET-MAD began 18 scans and 40 guesses with the bonds half made, and refined the lowest, which it also tried at 24 other places. Another learned potential climbed from 32 copies of the lowest tops. DFT tried 2 of the lowest paths, and a lower one may exist. Moves between sites and conformers are taken to be faster than the step. One calculator jumped between all these structures, which is the likely cause of any warning on its trajectory's energy.", "known_errors": ["Against 15 barriers of small molecules on Ru, Rh, Ir and NiAl, derived from measurements (three are those of functionals that match molecular beams, one of them RPBE), the mean absolute error was 0.41 eV (46% of the mean size) in rev-vdW-DF2, 0.50 (55%) in r²SCAN+rVV10, 0.35 (39%) in optB88-vdW and 0.16 (18%) in RPBE. On average rev-vdW-DF2 put the 7 from the gas 0.56 eV (77%) too low, the 5 splittings on the surface 0.29 eV (31%) too low and the 3 recombinations 0.28 eV (22%) too high. In rev-vdW-DF2, 29 differences between them of over 0.2 eV (0.87 on average) were 58% off, and 86% had the right sign. So rev-vdW-DF2 missed our pass mark (0.2 eV and 25%, with differences under 50% off and 85% right in sign). RPBE met it. Trends between faces are barely tested. No measured case had a halogen, a precursor or a large ligand, or was on Mo or a silicide.", "In all 26 whole reactions that were checked against tabulated enthalpies (of metal halides, carbonyls and RuO₄), all four methods put the way from the gaseous precursor to the film too far uphill, by a mean 1.6 to 1.9 eV a molecule (47% to 57% of the mean size). Their spread doesn't show this error, and how it's shared among the steps is unknown.", "A random 162 steps were searched again on PET-MAD alone, about three times as hard and from another seed. In rev-vdW-DF2 its top was over 0.1 eV lower (about 14% of a typical barrier) in 24, and that much higher in 11. Only 10 of the lower ones were converged saddles that lead to the products, and those were at most 0.5 eV lower.", "As a test of the program alone, VASP made r²SCAN+rVV10 single points on the same structures for 1099 steps of smaller fragments without spin. Its barriers differed from our DFT code's by a mean 0.004 eV (0.6% of their mean size), and by at most 0.03."], "outcome": "The top is a saddle that was converged on DFT's forces, with a negative curvature along its mode. DFT relaxations from its two sides gave the structures before and after it. Those could stop at 0.05 eV/Å, so either may be a shelf and no true minimum.", "top_above_the_reactants_eV": {"rev-vdW-DF2": 0.94, "r²SCAN+rVV10": 1.09, "optB88-vdW": 0.92, "RPBE": 0.95, "range": "0.17 eV, 17% of their mean size (0.17 eV without RPBE)"}, "reaction_energy_eV": {"rev-vdW-DF2": -0.53, "r²SCAN+rVV10": -0.56, "optB88-vdW": -0.48, "RPBE": -0.57, "range": "0.09 eV, 17% of their mean size (0.08 eV without RPBE)", "signs": "agree"}, "rates": {"about": "By transition-state theory, at kT/h over the highest in free energy of the top and the two sides, with no tunnelling, diffusion or count of equivalent paths. Where two fragments meet, a constant is per site, and is to be multiplied by both coverages. The adsorbate's atoms vibrate harmonically on a rigid slab, with imaginary modes and those under 50 cm⁻¹ raised to that, which understates the entropy of what is loosely bound.", "°C": [200, 300, 400], "forward": {"rev-vdW-DF2_zero_point_change_to_the_top_eV": -0.02, "rev-vdW-DF2_prefactor_over_the_top_at_300_°C_per_s": "2.7e+12", "log10_rate_constant_per_s": {"rev-vdW-DF2": [2.6, 4.4, 5.6], "r²SCAN+rVV10": [1.1, 3.1, 4.5], "optB88-vdW": [2.9, 4.6, 5.8], "RPBE": [2.6, 4.3, 5.6], "range": [1.8, 1.5, 1.3], "range_without_RPBE": [1.8, 1.5, 1.3]}}, "backward": {"rev-vdW-DF2_zero_point_change_to_the_top_eV": -0.02, "rev-vdW-DF2_prefactor_over_the_top_at_300_°C_per_s": "4.2e+12", "log10_rate_constant_per_s": {"rev-vdW-DF2": [-2.9, -0.2, 1.8], "r²SCAN+rVV10": [-4.8, -1.7, 0.4], "optB88-vdW": [-2.1, 0.5, 2.3], "RPBE": [-3.4, -0.6, 1.4], "range": [2.7, 2.2, 1.9], "range_without_RPBE": [2.7, 2.2, 1.9]}}}, "in_rev-vdW-DF2": {"apart": {"Zr(N(CH3)2)3*": "Zr to 4 Al and 1 Zr; N to 1 Al (×2)", "Zr(N(CH3)2)2*": "Zr to 5 Al; N to 1 Al (×2)", "N(CH3)2*": "N to 2 Al"}, "along_the_path": {"before": {"eV_against_the_top_on_the_structures_mesh": -0.24, "parting_Zr1–N24_Å": 2.44, "bonded": "Zr to 4 Al and 1 Zr; N to 1 Al (×3)"}, "top": {"eV_against_the_top_on_the_structures_mesh": 0.0, "parting_Zr1–N24_Å": 3.39, "bonded": "Zr to 4 Al and 1 Zr; N to 1 Al (×3)"}, "after": {"eV_against_the_top_on_the_structures_mesh": -0.36, "parting_Zr1–N24_Å": 4.7, "bonded": "Zr to 4 Al and 1 Zr; N to 1 Al (×3)"}}, "at_the_top": {"bonds_to_the_slab_Å": {"Zr1–Al(s)": [2.71, 2.96, 3.05, 3.35], "Zr1–Zr(s)": [2.97], "N6–Al(s)": [2.03], "N15–Al(s)": [2.03], "N24–Al(s)": [1.92]}, "own_bonds_Å": {"Zr1–N6": 2.24, "C2–N6": 1.48, "N6–C7": 1.48, "Zr1–N15": 2.27, "C11–N15": 1.48, "N15–C16": 1.48, "C20–N24": 1.46, "N24–C25": 1.46}, "bader_charge_e": "not given, as its basins were doubtful", "work_function_eV": {"clean": 4.21, "with_it": 3.62}, "d_band_centre_of_the_bonded_atoms_when_clean_eV": 1.24, "largest_move_of_a_slab_atom_Å": 0.35, "wavenumbers_cm-1": "38i 69 74 78 85 91 107 115 122 141 163 173 195 200 209 223 230 234 239 248 258 268 272 293 342 373 381 466 470 475 871 883 904 1015 1017 1028 1063 1065 1071 1087 1092 1112 1115 1119 1123 1190 1196 1203 1377 1378 1379 1401 1402 1403 1409 1413 1417 1424 1431 1431 1434 1437 1439 1447 1449 1453 2830 2837 2869 2871 2871 2878 2884 2893 2916 2923 2930 2931 2938 2964 2968 2976 2989 2991", "structure_Å": "Zr1 0.00 0.00 1.33; C2 -2.17 1.96 2.51; H3 -2.58 2.99 2.63; H4 -2.10 1.51 3.52; H5 -2.89 1.38 1.91; N6 -0.85 2.00 1.85; C7 0.08 2.83 2.66; H8 1.07 2.87 2.18; H9 -0.30 3.86 2.74; H10 0.19 2.42 3.68; C11 -1.64 -2.06 2.97; H12 -1.40 -1.63 3.95; H13 -2.04 -3.08 3.13; H14 -2.45 -1.47 2.51; N15 -0.45 -2.09 2.09; C16 0.61 -2.84 2.78; H17 0.82 -2.41 3.78; H18 1.54 -2.81 2.20; H19 0.32 -3.90 2.93; C20 3.52 0.88 2.61; H21 2.94 0.87 3.55; H22 4.59 1.04 2.88; H23 3.20 1.74 2.00; N24 3.33 -0.37 1.86; C25 3.81 -1.49 2.68; H26 4.89 -1.37 2.93; H27 3.26 -1.55 3.63; H28 3.70 -2.44 2.13; Zr(s) -0.87 -0.11 -1.51; Al(s) 1.55 -1.58 -1.18; Al(s) -0.80 -2.59 0.16; Al(s) -0.92 2.53 -0.10; Al(s) 1.62 1.20 -0.48; Al(s) 3.83 -0.39 0.01"}}, "notes": ["Whatever has over nine atoms other than H is in a wider cell than the rest. Each energy is taken against its own cell's clean slab."], "run_times": ["a search for a fragment's poses with the learned potential PET-MAD (168 atoms): 1,961 s on 16 vCPUs (Intel Xeon).", "a search for a step's saddles with the learned potential PET-MAD (168 atoms): 3,313 s on 16 vCPUs (AMD EPYC).", "rev-vdW-DF2 search for a saddle and its ends in our DFT code, with the learned potential PET-MAD choosing the steps (168 atoms): 2,465 s on 16 vCPUs (AMD EPYC).", "rev-vdW-DF2 relaxation of a slab in our DFT code (140 atoms): 65 s on 16 vCPUs (AMD EPYC).", "rev-vdW-DF2 single point on a slab in our DFT code, with a search for lower electronic states, 3 runs (140 to 168 atoms): 54 to 1,392 s each on 16 vCPUs (AMD EPYC, Intel Xeon).", "r²SCAN+rVV10 single point on a slab in our DFT code, with a search for lower electronic states, 2 runs (140 to 168 atoms): 314 to 318 s each on 16 vCPUs (Intel Xeon).", "optB88-vdW single point on a slab in our DFT code, with a search for lower electronic states, 2 runs (140 to 168 atoms): 68 to 87 s each on 16 vCPUs (AMD EPYC, Intel Xeon).", "RPBE single point on a slab in our DFT code, with a search for lower electronic states, 2 runs (140 to 168 atoms): 33 to 199 s each on 16 vCPUs (AMD EPYC, Intel Xeon).", "searches for saddles and their ends with a learned potential, and not DFT (168 atoms): 41 s on one shared H100.", "rev-vdW-DF2 force constants of an adsorbate by finite differences in our DFT code, 5 runs (168 atoms): 1,261 to 4,000 s each on 16 vCPUs (AMD EPYC, Intel Xeon)."]}